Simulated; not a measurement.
{"formula": "Hg2ZnS3", "space_group": "P3m1", "property": "surface energy and band edges", "of": {"face": "(0 1 -1 3)", "terminations": ["HgS, with S at 0.62 Å beneath it as cut", "Hg, with S at 0.08 Å beneath it as cut"]}, "method": {"name": "r²SCAN on a slab", "program": "dft"}, "notes": ["The cut breaks 5.1 Hg–S (2.54 to 2.55 Å) and 3.4 Zn–S (2.32 to 2.43 Å) bonds per nm², for the two new faces together.", "The slab's two sides differ, so its energy and stress are their means, and any pair of numbers is in the order of the terminations.", "The slab is bare and stoichiometric. A learned potential (PET-OMat) chose its cut.", "The values leave out spin–orbit coupling."], "caution": "Some of these results are doubtful; see the notes after them.", "values": {"mean_surface_energy_J_per_m2": null, "ionisation_energy_eV": null, "electron_affinity_eV": null}, "structure": {"cell": {"a": 4.041, "c": 10.07}, "sites": [["Hg", "1a", 0, 0, 0], ["Hg", "1b", "1/3", "2/3", 0.3522], ["Zn", "1c", "2/3", "1/3", 0.67], ["S", "1a", 0, 0, 0.2503], ["S", "1b", "1/3", "2/3", 0.6041], ["S", "1c", "2/3", "1/3", 0.9]], "relaxed_in": "r²SCAN", "starting_structure": "a calculated one from the Alexandria database", "slab": {"atoms": 48, "thickness_A": 19.4, "surface_cell": {"a": 4.04, "b": 14.69, "gamma": 97.9}}}, "ground_state": {"method": "r²SCAN", "program": "dft", "energy_above_hull_meV_per_atom": 55, "magnetic_order": "none"}, "notes_on_the_results": {"notes": ["As cut, the slab seems to have an electric field inside, from a polar cut or from charge that passes between its sides, and it wasn't relaxed. Another termination of this face needn't have one. Such a field tilts a slab's levels, and makes its energy depend on its thickness. So its figures are unreliable, and none is given as a value.", "The remaining notes are on the crystal's structure and ground state.", "In r²SCAN, a gap as narrow as this crystal's is often half the real one, or less."], "on_the_method": {"known_error": "None applies, since it gives no value."}}, "run_times": {"this_property": ["The learned potential PET-OMat, first guess at the structure, which DFT may not use (6 atoms): 10 s on 4 vCPUs (AMD EPYC).", "The learned potential PET-OMat, screening and relaxations of candidate slabs, 5 runs (at most 128 atoms): from 56 s (1 face) to 5.0 min (14 faces) on 16 vCPUs, summing to 9.9 min.", "r²SCAN relaxation in a fixed cell, 2 runs (12 k-points, cell with vacuum, 6 steps): 39 s (36 atoms) and 67 s (54 atoms) on 16 vCPUs (AMD EPYC).", "r²SCAN single point, 21 runs: from 27 s (36 atoms, 21 k-points, cell with vacuum) to 5.5 min (108 atoms, 20 k-points, cell with vacuum) on 16 vCPUs (AMD EPYC), summing to 32 min.", "r²SCAN single point, 9 runs: from 15 s (6 atoms, 238 k-points) to 71 s (6 atoms, 1,596 k-points) on 4 vCPUs, summing to 4.5 min.", "r²SCAN single point with band energies (54 atoms, 15 k-points, bands at 17 k-points, cell with vacuum): 1.7 min on 16 vCPUs (AMD EPYC).", "r²SCAN single point with band energies (6 atoms, 144 k-points, bands at 1 k-point): 5 s on 4 vCPUs (AMD EPYC).", "HSE06 single point with band energies (6 atoms, 144 k-points, bands at 1 k-point): 17 s on 16 vCPUs (AMD EPYC).", "HSE06 single point (36 atoms, 6 k-points, cell with vacuum): 88 s on 16 vCPUs (AMD EPYC).", "Together these used 13 vCPU-hours.", "These runs were for 9 cuts of its faces together."]}}